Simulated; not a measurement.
{"formula": "HfMo2", "space_group": "Fd-3m", "property": "surface energy and work function", "of": {"face": "(3 1 1)", "termination": "half a plane of Mo, with Hf at 0.85 Å beneath it as cut"}, "method": {"name": "r²SCAN on a slab", "program": "dft", "known_error": "In our r²SCAN tests, work functions were 0.2 eV too low on average and up to 0.7 (37 faces of 16 crystals), and five elements' mean surface energies within 21% of measurement; compounds' are untested."}, "notes": ["The surface stress is rough: in our test on one face of a metal, it went from 0.8 to 1.9 N/m with the mesh and the thickness.", "The cut leaves half of one plane on each side, and a face that ends in a whole plane can have very different values.", "The cut breaks 31.7 Hf–Mo (3.13 Å), 14.8 Mo–Mo (2.67 Å) and 6.3 Hf–Hf (3.27 Å) bonds per nm², for the two new faces together.", "The slab is bare and stoichiometric. A learned potential (PET-OMat) chose its cut and starting positions, from which r²SCAN relaxed it. A reconstruction may have been missed, and no other thickness was tried.", "The values leave out spin–orbit coupling."], "structure": {"origin_choice": 2, "cell": {"a": 7.551}, "sites": [["Hf", "8a", 0.125, 0.125, 0.125], ["Mo", "16d", 0.5, 0.5, 0.5]], "relaxed_in": "r²SCAN", "starting_structure": "a measured one from the Crystallography Open Database", "slab": {"atoms": 60, "thickness_A": 11.4, "surface_cell": {"a": 9.25, "b": 10.68, "gamma": 73.2}}}, "values": {"surface_energy_J_per_m2": 2.84, "work_function_eV": 3.94, "tensile_surface_stress_averaged_over_directions_N_per_m": 2.8, "outer_atoms_move_out_from_slab_middle_A": {"Mo": -0.24}}, "ground_state": {"method": "r²SCAN", "program": "dft", "energy_above_hull_meV_per_atom": 0, "magnetic_order": "none"}, "notes_on_the_results": {"notes": ["Another cut of this face gives 2.86 J/m², as the mean of its two sides."]}, "run_times": {"this_property": ["The learned potential PET-OMat, first guess at the structure, which DFT may not use (6 atoms): 14 s on 4 vCPUs (Intel Xeon).", "The learned potential PET-OMat, screening and relaxations of candidate slabs, 3 runs (at most 112 atoms): from 30 s (1 face) to 2.0 min (7 faces) on 16 vCPUs, summing to 3.1 min.", "r²SCAN relaxation in a fixed cell, 2 runs (cell with vacuum, 6 steps): 6 s (30 atoms, 28 k-points) and 7 s (60 atoms, 16 k-points) on one H100 GPU.", "r²SCAN relaxation in a fixed cell, 5 runs (cell with vacuum): from 45 s (24 atoms, 49 k-points, 6 steps) to 3.7 min (48 atoms, 28 k-points, 6 steps) on 16 vCPUs (AMD EPYC), summing to 9.1 min.", "r²SCAN single point, 5 runs: from 49 s (6 atoms, 1,815 k-points) to 6.1 min (30 atoms, 66 k-points, cell with vacuum) on 4 vCPUs, summing to 13 min.", "r²SCAN single point, 2 runs: 6 s (12 atoms, 1,044 k-points) and 6 s (60 atoms, 36 k-points, cell with vacuum) on one H100 GPU.", "r²SCAN single point, 6 runs: from 38 s (24 atoms, 121 k-points, cell with vacuum) to 3.5 min (48 atoms, 66 k-points, cell with vacuum) on 16 vCPUs (AMD EPYC), summing to 9.1 min.", "Together these used 6.6 vCPU-hours and 25 s of an H100.", "These runs were for 7 cuts of its faces together."]}}